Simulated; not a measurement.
{"formula": "CaN2", "space_group": "I4/mmm", "property": "magnetic moments under pressure", "method": {"name": "r²SCAN, from cells of slightly less and more volume with the shape and atoms relaxed, at 0 K", "program": "dft", "known_error": "In our tests of r²SCAN on three strongly magnetic metals, the net moment's fall with pressure was within 12% of the measured one in two of them, but three times too small in YFe₂, and in 29 crystals whose d ln m/d ln V was 1 or more, another meta-GGA found no magnetic order in half, and typically differed by a factor of two in the rest."}, "caution": "The crystal's structure or ground state is in some doubt; see the notes after the results.", "values": {"log_moment_slope_with_log_volume": 0.72, "hydrostatic_bulk_modulus_GPa": 82.1}, "structure": {"cell": {"a": 3.603, "c": 5.96}, "sites": [["Ca", "2a", 0, 0, 0], ["N", "4e", 0, 0, 0.3943]], "relaxed_in": "r²SCAN", "starting_structure": "a calculated one from the Materials Project"}, "measured": ["The measured bulk modulus is 89 GPa, or 106 GPa with its pressure derivative fitted, at 298 K, by x-ray diffraction under pressure, on a powder (Schneider, thesis, 2013).", "A bulk modulus that is fitted to volumes under pressure depends on how fast the fit lets it rise with pressure, and can be off by several per cent. At room temperature it also tends to lie below its value at 0 K."], "ground_state": {"method": "r²SCAN", "program": "dft", "energy_above_hull_meV_per_atom": 0, "magnetic_order": "antiferromagnetic"}, "notes_on_the_results": {"notes": ["With 2% less and more volume (steps of 0.02 in ln V), and the shape and atoms relaxed, in the same magnetic order, the pressure changes by +1.73 and −1.55 GPa, which is a bulk modulus of 82.1 GPa. Each 1% of volume changes a by 0.41% and c by 0.18%.", "The integral of the spin density's size, which is 0.44 μB per atom, changes by −1.25% when squeezed and by +1.64% when stretched, so d ln m/d ln V is 0.72.", "The remaining notes are on the crystal's structure and ground state.", "Only some starts reach its moments, and DFT often gives such a metal moments that the real one lacks, so this one's may not be real.", "The ground state's bands, in r²SCAN, touch or overlap only slightly, and that functional can close a real gap."]}, "run_times": {"this_property": ["r²SCAN relaxation in a fixed cell, 5 runs (6 atoms, 1,210 k-points, spin-polarised): from 5 s (3 steps) to 11 s (4 steps) on 16 vCPUs (AMD EPYC), summing to 35 s."]}}